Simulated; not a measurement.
{"formula": "Hf5Al2C3", "space_group": "R-3m", "property": "thermal expansion", "method": {"name": "the quasi-harmonic approximation to first order (Grüneisen's relation), by finite displacements in r²SCAN", "program": "The DFT code for the forces and stresses, with our own scripts for the phonons and their sums", "known_error": "In our test of r²SCAN on 24 metals, mostly elements, the mean coefficient near 300 K was typically 10% from the measured one, and nine in ten were within 27%, while along an axis r²SCAN and PBEsol differed by up to 7 × 10⁻⁶/K in seven metals, and by 17 in a layered one."}, "notes": ["The phonons are frozen waves at 3 special wavevectors, in supercells of up to 20 atoms, with the crystal pulled and pushed by up to 0.8%.", "The modes and the stiffness are kept as at 0 K, so above 300 K a real crystal's coefficient usually rises further than these do.", "The full quasi-harmonic approximation, which lets the crystal soften as it swells and here, as a simplification, takes each frequency as a straight line in the strain, is no surer than the first order.", "In our test, a finer set of wavevectors typically moved the Grüneisen parameter of a group of modes by under 0.1, but by up to 0.4, and its mean frequency by up to 6%.", "The listed modes are at the volume of 0 K, and their Grüneisen parameters are for pressure from all sides. A single mode's is less sure than a group's, above all at a low frequency.", "In a metal the axes are much less sure than their mean.", "Left out are defects, melting and other changes of phase, and any anharmonicity beyond the modes' shift with strain.", "A mean coefficient is over the directions, and at one temperature unless a range is named. The bulk moduli are Reuss's bound. Those at 0 and 300 K are the static lattice's at those temperatures' volumes, so they have only the softening that comes from swelling. The modes are grouped by frequency, and their Grüneisen parameters are weighted by heat capacity. Those, the thermal pressures and any compliances are at the volume of 0 K with zero-point motion, and the mean coefficient is the thermal pressure over three times the modulus there.", "Wavevectors q are in the reciprocal axes of the conventional cell.", "The values leave out spin–orbit coupling."], "structure": {"cell": {"a": 3.275, "c": 50.915}, "sites": [["Hf", "3a", 0, 0, 0], ["Hf", "6c", 0, 0, 0.1912], ["Hf", "6c", 0, 0, 0.283], ["Al", "6c", 0, 0, 0.0964], ["C", "3b", 0, 0, 0.5], ["C", "6c", 0, 0, 0.3606]], "relaxed_in": "r²SCAN", "starting_structure": "a calculated one, made by putting other elements into a structure from the Materials Project or the Crystallography Open Database and relaxing it with the learned potential PET-OMat"}, "values": {"mean_linear_expansion_at_300_K_1e-6_per_K": 6.7, "expansion_by_axis_at_300_K_1e-6_per_K": {"a": 6.4, "b": 6.4, "c": 7.4}, "thermal_pressure_by_axis_at_300_K_MPa_per_K": {"a": 3.1, "b": 3.1, "c": 3.0}, "compliances_at_0_K_per_TPa": {"S11 + S12": 2.71, "S13": -0.68, "S33": 3.86}, "mean_linear_expansion_by_temperature_1e-6_per_K": {"100 K": 4.0, "200 K": 5.9, "300 K": 6.7, "400 K": 7.2, "500 K": 7.4, "700 K": 7.7, "1000 K": 7.8, "1300 K": 7.9}, "mean_linear_expansion_from_300_to_1000_K_1e-6_per_K": 7.5, "fully_quasi_harmonic_expansion_at_300_K_1e-6_per_K": 6.9, "mean_gruneisen_parameter_at_300_K": 1.42, "mean_frequency_by_third_of_the_modes_cm-1": {"lowest": 112, "middle": 189, "highest": 560}, "gruneisen_parameter_by_third_of_the_modes": {"lowest": 1.3, "middle": 1.7, "highest": 1.2}, "part_of_mean_expansion_by_third_of_the_modes_1e-6_per_K": {"lowest": 2.4, "middle": 3.1, "highest": 1.3}, "thermal_pressure_at_300_K_MPa_per_K": 3.1, "zero_point_swelling_percent_of_volume": 0.44, "volume_at_300_K_Å3_per_atom": 15.9, "density_at_300_K_g_per_cm3": 10.26, "static_bulk_modulus_GPa": 155, "bulk_modulus_at_0_K_GPa": 152, "bulk_modulus_at_300_K_GPa": 150, "heat_capacity_at_constant_pressure_at_300_K_J_per_K_mol_atoms": 20.9, "specific_heat_at_300_K_J_per_g_K": 0.213, "electrons_part_of_heat_capacity_J_per_K_mol_atoms": 0.2, "calculated_wavevectors": [{"at": "q = (0, 0, 3/2)", "percent_of_zone": 25.0, "modes_as_cm-1_and_gruneisen_parameter": [[30, 1.7], [30, 1.7], [34, 1.6], [34, 1.6], [45, 1.9], [52, 1.7], [93, 1.2], [93, 1.2], [126, 1.0], [126, 1.0], [137, 1.0], [141, 1.2], [141, 1.2], [171, 2.14], [171, 2.14], [173, 2.1], [173, 2.1], [178, 0.84], [204, 1.22], [305, 2.24], [312, 2.19], [488, 1.11], [533, 0.98], [571, 0.98], [571, 0.98], [584, 0.96], [584, 0.96], [588, 0.94], [588, 0.94], [621, 0.95]]}, {"at": "q = (1/2, 0, 1/2)", "percent_of_zone": 25.0, "modes_as_cm-1_and_gruneisen_parameter": [[96, 1.3], [97, 1.5], [116, 1.2], [117, 1.1], [136, 1.5], [140, 1.1], [141, 1.5], [142, 1.0], [147, 1.2], [151, 1.4], [162, 2.6], [162, 2.2], [163, 2.4], [163, 1.5], [175, 1.31], [180, 1.73], [187, 1.17], [190, 1.27], [211, 1.22], [315, 2.08], [317, 2.07], [532, 1.05], [538, 1.04], [556, 1.1], [587, 1.03], [596, 0.97], [608, 0.94], [626, 1.02], [629, 1.09], [666, 0.99]]}, {"at": "q = (0, 1/2, 1)", "percent_of_zone": 50.0, "modes_as_cm-1_and_gruneisen_parameter": [[97, 1.3], [100, 1.1], [116, 1.1], [117, 1.1], [137, 1.1], [139, 1.4], [139, 1.3], [144, 1.5], [149, 1.4], [152, 1.1], [157, 1.7], [161, 2.6], [164, 2.2], [171, 2.28], [175, 1.11], [178, 1.67], [187, 1.24], [192, 1.37], [211, 1.21], [316, 2.07], [317, 2.06], [532, 1.05], [539, 1.04], [557, 1.1], [587, 1.03], [595, 0.97], [609, 0.95], [625, 1.03], [629, 1.08], [666, 0.99]]}]}, "ground_state": {"method": "r²SCAN", "program": "dft", "energy_above_hull_meV_per_atom": 10, "magnetic_order": "none"}, "notes_on_the_results": {"notes": ["The wavevectors were chosen by the learned potentials PET-OMAD and PET-MAD, which give 9.0 and 7.6 × 10⁻⁶/K for the mean coefficient at 300 K, on structures that the potentials relaxed and DFT didn't. To judge by them, this set may miss the mean coefficient by 0.5 × 10⁻⁶/K, and an axis by 1.1.", "No mode at these wavevectors has a negative Grüneisen parameter.", "In DFT the crystal has no imaginary mode at the wavevectors that were calculated for these numbers, near the volume that zero-point motion gives it. The electrons are smeared by 0.25 eV, which can hide an instability that comes from states near the Fermi level. The crystal is stable throughout the zone in the learned potentials PET-OMAD, PET-MAD and PET-OMat, on structures that the potentials relaxed and DFT didn't.", "A separate calculation of its harmonic spectrum, by frozen waves, found no imaginary mode at its own wavevectors."]}, "run_times": {"this_property": ["The learned potential PET-OMAD, relaxation, and quasi-harmonic phonons in supercells (10-atom unit cell): 43 s on 4 vCPUs (Intel Xeon).", "The learned potential PET-MAD, relaxation, and quasi-harmonic phonons in supercells (10-atom unit cell): 51 s on 4 vCPUs (Intel Xeon).", "The learned potential PET-OMat, relaxation, and quasi-harmonic phonons in supercells (10-atom unit cell): 42 s on 4 vCPUs (Intel Xeon).", "r²SCAN single point, 18 runs (10 atoms, 392 k-points): 25 to 37 s each on 4 vCPUs (Intel Xeon), summing to 10 min.", "r²SCAN single point, 108 runs (20 atoms): from 14 s (84 k-points) to 76 s (100 k-points) on 16 vCPUs, summing to 62 min.", "Together these used 17 vCPU-hours."]}}